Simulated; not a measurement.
{"formula": "BaMn3(BO3)4", "space_group": "R32", "property": "electric field gradients and quadrupole couplings", "method": {"name": "r²SCAN+U (U = 1.7 eV on Mn)", "program": "dft", "known_error": "In our tests on 74 crystals, none a known magnet or with a U, 83 quadrupole couplings lay typically 10% from the measured ones, but small ones can be far off, and in four salts with nearly degenerate d orbitals Fe's Mössbauer splittings were mostly 1.6 to 3 times too large."}, "notes": ["The gradients are for atoms at rest. Vzz is the tensor's principal value of largest size. A coupling is the size of eQVzz/h, for the isotope's tabulated quadrupole moment Q (Stone, IAEA, INDC(NDS)-0833, 2021). A site's number counts its element's sites in the structure's order.", "The gradients are those of the magnetic state, whose order, uneven filling of the orbitals or slight distortion can give a site a gradient or an asymmetry that the structure's symmetry forbids. Where it makes a site's atoms differ, the largest is given. An NQR line leaves out the hyperfine field of that order, which would split it.", "The remaining notes are on the crystal's structure and ground state.", "r²SCAN+U can choose the wrong magnetic order, or give one to a crystal that really has none."], "caution": "Some of these results are doubtful; see the notes after them.", "values": {"sites": {"Ba": {"Vzz_1e21_V_per_m2": -10.4, "asymmetry": 0.0, "isotope": "137Ba", "quadrupole_coupling_size_MHz": 59.4, "highest_NQR_line_MHz": 29.7}, "Mn": {"Vzz_1e21_V_per_m2": -6.65, "asymmetry": 0.04, "isotope": "55Mn", "quadrupole_coupling_size_MHz": 53.1, "highest_NQR_line_MHz": 15.9}, "B1": {"Vzz_1e21_V_per_m2": 2.8, "asymmetry": 0.0, "Vzz_axis": "along c", "isotope": "11B", "quadrupole_coupling_size_MHz": 2.75, "highest_NQR_line_MHz": 1.37}, "B2": {"Vzz_1e21_V_per_m2": 2.52, "asymmetry": 0.18, "Vzz_axis": "at 87° to its shortest bond (to O)", "isotope": "11B", "quadrupole_coupling_size_MHz": 2.48, "highest_NQR_line_MHz": 1.24}, "O1": {"Vzz_1e21_V_per_m2": -7.03, "asymmetry": 0.44, "isotope": "17O", "quadrupole_coupling_size_MHz": 4.35, "highest_NQR_line_MHz": 1.26}, "O2": {"Vzz_1e21_V_per_m2": -8.77, "asymmetry": 0.05, "isotope": "17O", "quadrupole_coupling_size_MHz": 5.43, "highest_NQR_line_MHz": 1.63}, "O3": {"Vzz_1e21_V_per_m2": 8.7, "asymmetry": 0.6, "isotope": "17O", "quadrupole_coupling_size_MHz": 5.38, "highest_NQR_line_MHz": 1.52}}}, "structure": {"cell": {"a": 9.583, "c": 7.875}, "sites": [["Ba", "3a", 0, 0, 0], ["Mn", "9d", 0.5516, 0, 0], ["B", "3b", 0, 0, 0.5], ["B", "9e", 0.4411, 0, 0.5], ["O", "9e", 0.5884, 0, 0.5], ["O", "9e", 0.8556, 0, 0.5], ["O", "18f", 0.0273, 0.2207, 0.207]], "relaxed_in": "r²SCAN+U (U = 1.7 eV on Mn)", "starting_structure": "a calculated one from the Alexandria database"}, "ground_state": {"method": "r²SCAN+U", "program": "dft", "energy_above_hull_meV_per_atom": 94, "magnetic_order": "ferromagnetic"}, "notes_on_the_results": {"notes": ["By Löwdin's projections, B1's p orbital along the axis of Vzz holds 0.50 electrons, and the two across it 0.63 each on average; B2's p orbital along the axis of Vzz holds 0.53 electrons, and the two across it 0.64 each on average. These counts move charge from anions to cations, so they compare only between sites with like neighbours, and to about 0.03 electron. In our tests an imbalance of under 0.2 electron followed the gradient poorly.", "At Ba, Mn, O1, O2 and O3, a coarser mesh of k-points may change the gradient by up to a quarter, or by 0.04 × 10²¹ V/m² where it is small.", "The remaining notes are on the crystal's structure and ground state.", "The electrons with a U may settle in several states, and this is the lowest that a search found in this cell.", "The crystal comes out as a metal with its U, which suits insulators: a U favours moments, and an order of charges or orbitals that would open a gap can be missed."]}, "run_times": {"this_property": ["r²SCAN+U single point with electric field gradients, 2 runs (20 atoms, spin-polarised): 51 s (8×8×8 k-mesh) and 78 s (1,152 k-points) on 16 vCPUs (AMD EPYC).", "r²SCAN+U single point (20 atoms, 8×8×8 k-mesh, spin-polarised): 62 s on 16 vCPUs (AMD EPYC).", "Together these used 51 vCPU-minutes."]}}